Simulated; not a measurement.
{"formula": "Mg3(BO3)2", "space_group": "Pnnm", "property": "point defect", "of": {"defect": "F on O's site", "site": ["O", "8h", 0.2019, 0.7044, 0.3609]}, "method": {"name": "HSE06 supercell at one k-point, with the atoms held where r²SCAN left them after a search in PBEsol, and corrected for its size", "program": "VASP 6.6.1, with our DFT code for the band gap and the permittivities, and pydefect 0.10.1 for the correction"}, "notes": ["Charges from +1 to −1 were calculated, in a supercell of 88 atoms whose images lie 10.0 Å apart. There, at one mean-value k-point, away from Γ, VASP relaxed eleven defect structures with PBEsol, and then, with r²SCAN, the best at each charge that the defect held. A relaxation stops, often at its first step in the second functional, once it is predicted to gain under 4 meV more in the first or 8 meV in the second, and that gain is counted. One that runs out of steps may have up to 50 meV left. The size correction (after Kumagai and Oba) uses a static permittivity of 7.0 to 7.4 by axis. Of two sites it is on the one that is lowest at a charge of +1, by 0.23 eV in PBEsol. Its other charges were started only there, and on another site its levels may differ.", "Only the nearest neighbours are listed, so longer bonds may be left out.", "The remaining notes are on the crystal's structure and ground state.", "The gap in r²SCAN is typically 20 to 30% too narrow, by our tests."], "caution": "Some of these results are doubtful; see the notes after them.", "structure": {"cell": {"a": 4.499, "b": 5.39, "c": 8.411}, "sites": [["Mg", "2a", 0, 0, 0], ["Mg", "4f", 0, 0.5, 0.1867], ["B", "4g", 0.4539, 0.2555, 0], ["O", "4g", 0.2508, 0.6793, 0], ["O", "8h", 0.2019, 0.7044, 0.3609]], "relaxed_in": "r²SCAN", "starting_structure": "a measured one from the Crystallography Open Database"}, "values": {"host_band_gap_eV": 7.27, "stable_charges": [1, -1], "transition_levels": [{"charges": "+1/-1", "above_valence_band_eV": 4.98, "below_conduction_band_eV": 2.29}]}, "ground_state": {"method": "r²SCAN", "program": "our DFT code", "energy_above_hull_meV_per_atom": 0, "magnetic_order": "none"}, "notes_on_the_results": {"notes": ["VASP then ran HSE06 on three of the defect's structures and on the perfect cell, with the atoms held. Those are the states that were stable in r²SCAN or might become so, and the hybrid hasn't tested any other charge. The valence-band top is the perfect cell's highest level, moved by r²SCAN's step from its k-point to the true top, and the gap of 7.3 eV is HSE06's by our DFT code.", "As the Fermi level rises through the gap, the defect's charge goes from +1 to −1. (+1/−1) lies 4.98 eV above the valence-band top and 2.29 eV below the conduction-band bottom. It takes more than one electron at once (negative U), and there the charge 0 lies 0.49 eV higher.", "Counting from the valence-band top, the study from r²SCAN's energies, in the same gap, has (+1/−1) at 4.95 eV.", "At a charge of +1, it has 1 B at 1.51 Å and 3 Mg at 2.19 to 2.30 Å, where O had 1 B at 1.39 Å and 3 Mg at 2.05 to 2.12 Å. At a charge of −1, it has 3 Mg at 1.99 to 2.09 Å and 1 B at 2.23 Å, where O had 1 B at 1.39 Å and 3 Mg at 2.05 to 2.12 Å, and lies 0.5 Å off the site.", "HSE06 often makes so wide a gap too narrow, by a few tenths of an eV or, in the widest, by over 2 eV, so levels may lie further from one edge or both than is given, and one just inside the true gap may be missed."], "on_the_method": {"known_error": "Twenty donors' levels were 0.13 eV from measured ones on average, but the eight deeper than 0.1 eV were 0.3 off and the worst 1.2."}}, "run_times": {"this_property": ["Our DFT code, r²SCAN single point (22 atoms, 48 k-points): 7 s on 4 vCPUs (AMD EPYC).", "Our DFT code, HSE06 single point with band energies (22 atoms, 32 k-points, bands at 1 k-point): 38 s on 16 vCPUs (AMD EPYC).", "Our DFT code, r²SCAN single point with band energies (22 atoms, 108 k-points, bands at 4 k-points): 11 s on 4 vCPUs (AMD EPYC).", "Our DFT code, r²SCAN DFPT Γ-point phonons, permittivity and Born charges with their ground state (22 atoms, 48 k-points, further k-points of its own for the field's response): 25 s on 16 vCPUs (AMD EPYC).", "pydefect, finite-size charge corrections, 12 runs: 2 to 3 s each on 4 vCPUs, summing to 30 s.", "Its runs, timed or not, include those on the perfect crystal, and the semilocal search for the defect's structures."]}}